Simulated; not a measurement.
{"formula": "Y2Rh4Ge3Sb", "space_group": "P-4m2", "property": "Bader charges", "method": {"name": "r²SCAN, with Bader's analysis of the density", "program": "our DFT code", "known_error": "In our tests on over 100 crystals, our DFT code's and VASP's mean charges of an element differed by 0.01 e in the median, and by about 0.3 e at most, in perchlorates, where our DFT code's match a calculation with all the electrons."}, "notes": ["Sites are numbered by element in the order of the structure's list, and are given only where an element's atoms differ by 0.05 e or more.", "A Bader charge is not an oxidation state: in a salt it's usually smaller, and in an alloy it also counts how the atoms share the space.", "Our own script averages the atoms' charges, and gives any maximum of the density on a bond between two like atoms of a non-metal or metalloid to those atoms.", "Electrons between the atoms, as in an electride, count as an atom's unless the density has a maximum there.", "The values leave out spin–orbit coupling."], "structure": {"cell": {"a": 4.211, "c": 10.312}, "sites": [["Y", "2g", 0, 0.5, 0.242], ["Rh", "1a", 0, 0, 0], ["Rh", "1b", 0.5, 0.5, 0], ["Rh", "2g", 0, 0.5, 0.6396], ["Ge", "1c", 0.5, 0.5, 0.5], ["Ge", "2g", 0, 0.5, 0.8731], ["Sb", "1d", 0, 0, 0.5]], "relaxed_in": "r²SCAN", "starting_structure": "a calculated one from the Alexandria database"}, "values": {"mean_charges_e": {"Y": 1.8, "Rh": -0.94, "Ge": -0.01, "Sb": 0.2}, "charges_of_unlike_sites_e": {"Rh1": -0.73, "Rh2": -0.73, "Rh3": -1.16, "Ge1": 0.04, "Ge2": -0.04}, "mean_basin_volumes_Å3": {"Y": 15.7, "Rh": 20.4, "Ge": 16.6, "Sb": 20.1}}, "ground_state": {"method": "r²SCAN", "program": "our DFT code", "energy_above_hull_meV_per_atom": 85, "magnetic_order": "none"}, "run_times": {"this_property": ["Our DFT code, r²SCAN single point with Bader charges (10 atoms, 486 k-points): 68 s on 4 vCPUs (Intel Xeon)."]}}